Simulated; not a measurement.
{"material": "amorphous SiO₂/largely crystalline HfO₂ with an oxide layer of 50% Hg and 50% Ta", "family": "dipole layers between amorphous silica and largely crystalline hafnia", "design": {"dopant": "Hg", "codopant": "Ta", "share": 50}, "added_cations_1e14_per_cm2": {"Hg": 3.63, "Ta": 3.63}, "method": "Learned potentials made this structure. NEP89 quenched the two films, and PET-MAD relaxed them, and then, with every mass set to 25 u, melted the middle of the stack at 5000 K, held it at 3200 K for 4.5 ps, cooled it to 1400 K in 9 ps and then to 100 K, and relaxed it. r²SCAN at 500 eV (PAW, Γ point, dipole correction) then relaxed it for up to 12 steps, towards 0.12 eV/Å. Atoms tagged 0 stayed where the potentials put them, and those tagged 2 moved as one body. The undoped stacks' and crystalline oxides' values were calculated beforehand in the DFT code, with the same PAW files. A threshold shift is the vacuum step of a blank, which is the same stack with a layer of HfO₂, less this stack's.", "check_against_measurements": "This method missed its check: for six elements, differences between mean shifts were 0.32 V off, where 0.25 was allowed and predicting no change gives 0.44. That supports a large change's direction, and not its size. The other quantities are unchecked. No measured shift was compared for Hg.", "limits": "There is no silicon channel, gate metal or fixed charge, and the layer was put at the interface by hand. The potentials have no explicit long-range electrostatics. PET-MAD's energies favour large dipoles more than r²SCAN's do, so it probably exaggerates differences between layers. The slab's free faces can set its gap. The melt's height is fixed by an assumed volume for each oxide, which the added thickness mostly repeats.", "note": "This is one small glass. Its step scatters from glass to glass by 0.6 to 1.2 V, depending on the layer, so only the mean of many is a prediction. A state's shares are as the DFT code divides it among the atoms, and another division would give other shares.", "zero_of_the_shifts": "The blank only adds HfO₂ to HfO₂, which should shift nothing, yet its vacuum step lies 0.26 ± 0.05 V from that of the stack with no layer, for an unknown cause. So the zero of these shifts is unsure by about that much, and those from the blank were mostly more negative than the measured ones.", "r2SCAN": {"vacuum_step_hafnia_less_silica_eV": -1.426, "slab_gap_eV": 3.399, "highest_filled_state_shares": {"O": 0.95, "Si": 0.0, "Hf": 0.05, "Hg": 0.0, "Ta": 0.0}, "lowest_empty_state_shares": {"O": 0.54, "Si": 0.0, "Hf": 0.09, "Hg": 0.35, "Ta": 0.02}, "threshold_shift_V": -0.276, "largest_force_left_eV_per_angstrom": 0.104, "dopants": {"Hg": {"effective_coordination_number": 2.28, "oxygen_bond_angstrom": 2.047, "share_of_its_oxygens_on_Si": 0.22, "share_of_its_oxygens_on_Hf": 0.78}, "Ta": {"effective_coordination_number": 5.18, "oxygen_bond_angstrom": 1.954, "share_of_its_oxygens_on_Si": 0.3, "share_of_its_oxygens_on_Hf": 0.75}}, "Si_O_Si_bridges": 42, "oxygens_on_one_Si": 12, "O_O_bonds": 0}, "structure_from_the_learned_potentials": {"cell_angstrom": [10.5, 10.5, 29.0], "elements": "O O O O O Si Si Si Si O Si Si O O O O O O O O Si Si O O Si Si O O O O Si O O Si Si O O Si O O Si Si Si Si O Si O O O O O O Si Si O O O Si O O O O O Si O O O O O Si O O Hf O Hf Hf Hf Hf O O O O O O O O O O O Hf O O O O O O O O O O O O O O Hf Hf Hf O O O O O Hf Hf Hf O O O O O Hf Hf Hf Hf Hf Hf O Hf O Hf Hf O O O O O Hf Hf O O Hf O O O Hg Ta O O O O Hg Hg O Ta O O Ta O O O O O O Ta O Hg", "tags": "0110100111100100111001010110001111000011111110111000011100000000001110012211112111212112212221211212122112122121212112121221222211221111212221121111111111111111111111", "positions_angstrom": [[1.5, 6.109, 8.522], [2.351, 1.894, 12.626], [0.023, 9.851, 11.64], [9.453, 1.032, 5.195], [0.88, 5.54, 14.407], [4.208, 8.184, 6.2], [9.647, 2.476, 5.99], [7.653, 9.641, 13.868], [0.573, 8.339, 11.409], [5.001, 1.054, 13.205], [7.837, 5.008, 9.348], [3.072, 6.487, 8.389], [7.533, 4.379, 7.891], [6.601, 5.989, 9.849], [8.498, 3.562, 5.576], [2.8, 2.696, 7.514], [2.271, 1.568, 9.836], [2.029, 3.924, 10.914], [5.034, 7.693, 11.544], [9.347, 2.106, 7.553], [7.524, 4.675, 6.305], [2.72, 2.465, 11.146], [7.769, 8.031, 7.634], [4.361, 2.57, 11.108], [6.704, 9.218, 7.664], [0.01, 6.692, 8.841], [10.485, 7.333, 12.558], [3.265, 4.152, 5.43], [8.193, 6.123, 5.92], [9.105, 8.671, 5.394], [4.895, 5.158, 13.494], [6.821, 2.714, 12.344], [9.041, 0.326, 9.712], [5.567, 1.79, 11.885], [9.963, 10.041, 5.706], [0.976, 9.902, 5.187], [5.645, 8.907, 6.479], [2.952, 1.328, 8.379], [6.155, 0.785, 10.726], [4.408, 3.688, 13.872], [5.23, 6.288, 10.712], [3.707, 8.633, 11.74], [9.159, 0.214, 11.338], [8.26, 3.106, 11.714], [8.793, 8.55, 14.308], [2.338, 2.895, 5.957], [9.23, 1.782, 11.786], [3.859, 6.401, 9.828], [7.995, 3.683, 10.247], [3.351, 7.867, 7.553], [0.69, 3.065, 5.825], [9.98, 10.101, 7.329], [4.397, 5.188, 6.068], [5.156, 10.405, 9.811], [5.917, 9.169, 9.095], [5.33, 5.202, 11.928], [5.934, 4.643, 5.865], [2.359, 10.478, 5.802], [3.961, 5.355, 7.636], [3.424, 9.337, 5.38], [2.252, 0.192, 7.434], [2.692, 1.472, 5.207], [4.458, 0.77, 8.642], [8.807, 7.499, 6.527], [10.143, 7.243, 7.39], [4.354, 6.725, 5.453], [0.096, 7.854, 9.95], [7.749, 0.473, 14.776], [9.309, 5.713, 9.328], [9.003, 0.622, 8.11], [7.481, 0.161, 7.68], [2.187, 8.168, 11.438], [4.039, 5.112, 23.384], [5.189, 3.361, 23.809], [7.398, 5.159, 19.594], [5.094, 3.297, 17.354], [7.087, 8.476, 18.677], [7.104, 5.538, 16.262], [10.439, 3.371, 23.813], [3.037, 7.296, 15.805], [6.898, 3.318, 20.214], [1.566, 1.899, 18.127], [2.747, 3.368, 23.76], [3.977, 0.708, 19.064], [5.51, 5.112, 21.995], [1.85, 5.277, 17.71], [6.832, 6.97, 20.11], [5.508, 8.614, 21.993], [10.436, 10.37, 23.808], [5.035, 0.019, 17.458], [7.994, 10.368, 23.758], [8.036, 8.618, 21.801], [5.51, 1.615, 21.99], [2.39, 8.772, 18.035], [2.744, 10.365, 23.756], [1.572, 0.074, 20.161], [8.776, 5.276, 18.211], [2.788, 1.62, 21.801], [2.292, 0.353, 15.204], [2.786, 8.619, 21.796], [6.196, 4.849, 18.085], [5.186, 10.364, 23.805], [5.184, 6.862, 23.808], [1.599, 3.425, 20.233], [2.45, 5.24, 15.838], [1.374, 10.37, 22.283], [3.547, 1.888, 14.271], [8.037, 5.116, 21.803], [10.435, 6.867, 23.809], [4.06, 6.493, 19.642], [7.992, 6.871, 23.759], [5.938, 5.996, 14.553], [6.628, 3.364, 22.283], [7.596, 1.491, 19.679], [1.378, 3.371, 22.285], [5.013, 8.884, 18.751], [4.491, 1.65, 16.237], [8.039, 1.62, 21.802], [6.906, 10.235, 20.115], [7.996, 3.368, 23.76], [2.718, 5.053, 19.527], [4.037, 8.613, 23.381], [9.287, 8.617, 23.386], [7.8, 1.454, 16.531], [6.624, 6.864, 22.284], [9.29, 5.117, 23.387], [2.743, 6.869, 23.752], [4.042, 1.614, 23.384], [1.55, 6.871, 20.087], [1.01, 1.587, 16.304], [6.625, 10.366, 22.283], [0.259, 8.619, 21.996], [8.914, 1.363, 18.27], [6.285, 1.74, 18.114], [0.648, 7.94, 15.579], [3.834, 3.361, 19.019], [9.291, 1.62, 23.388], [3.375, 8.28, 19.702], [0.26, 1.623, 21.997], [2.788, 5.114, 21.799], [1.373, 6.868, 22.28], [4.269, 4.737, 16.318], [6.988, 3.333, 16.144], [0.258, 5.118, 21.994], [1.431, 4.782, 12.591], [2.58, 1.762, 19.661], [2.068, 3.118, 15.425], [0.602, 10.169, 16.833], [6.941, 10.047, 17.214], [4.233, 9.322, 15.97], [10.34, 6.358, 18.985], [9.383, 3.382, 14.311], [8.997, 4.276, 12.58], [9.993, 7.106, 14.412], [3.684, 8.878, 13.369], [9.662, 2.251, 15.929], [4.636, 7.881, 14.636], [3.696, 6.242, 13.737], [6.812, 7.258, 17.097], [8.014, 9.996, 12.288], [6.257, 8.79, 14.144], [3.966, 9.906, 10.803], [8.816, 5.896, 15.257], [2.081, 9.097, 16.22], [9.073, 8.405, 18.637], [10.452, 9.724, 19.215]]}, "structure_after_r2SCAN": {"cell_angstrom": [10.5, 10.5, 29.0], "elements": "O O O O O Si Si Si Si O Si Si O O O O O O O O Si Si O O Si Si O O O O Si O O Si Si O O Si O O Si Si Si Si O Si O O O O O O Si Si O O O Si O O O O O Si O O O O O Si O O Hf O Hf Hf Hf Hf O O O O O O O O O O O Hf O O O O O O O O O O O O O O Hf Hf Hf O O O O O Hf Hf Hf O O O O O Hf Hf Hf Hf Hf Hf O Hf O Hf Hf O O O O O Hf Hf O O Hf O O O Hg Ta O O O O Hg Hg O Ta O O Ta O O O O O O Ta O Hg", "tags": "0110100111100100111001010110001111000011111110111000011100000000001110012211112111212112212221211212122112122121212112121221222211221111212221121111111111111111111111", "positions_angstrom": [[1.5, 6.109, 8.522], [2.476, 2.051, 12.615], [0.164, 9.967, 11.578], [9.453, 1.032, 5.195], [1.09, 5.726, 14.299], [4.208, 8.184, 6.2], [9.647, 2.476, 5.99], [7.822, 9.789, 13.84], [0.662, 8.44, 11.345], [5.12, 1.127, 13.126], [7.857, 5.051, 9.323], [3.072, 6.487, 8.389], [7.533, 4.379, 7.891], [6.627, 6.047, 9.792], [8.498, 3.562, 5.576], [2.8, 2.696, 7.514], [2.318, 1.603, 9.851], [2.134, 4.004, 10.84], [5.09, 7.751, 11.51], [9.347, 2.106, 7.553], [7.524, 4.675, 6.305], [2.821, 2.549, 11.107], [7.769, 8.031, 7.634], [4.465, 2.651, 11.044], [6.704, 9.218, 7.664], [0.029, 6.73, 8.841], [10.533, 7.451, 12.48], [3.265, 4.152, 5.43], [8.193, 6.123, 5.92], [9.105, 8.671, 5.394], [5.086, 5.278, 13.486], [6.939, 2.76, 12.292], [9.081, 0.356, 9.699], [5.679, 1.862, 11.806], [9.963, 10.041, 5.706], [0.976, 9.902, 5.187], [5.645, 8.907, 6.479], [2.952, 1.328, 8.379], [6.244, 0.846, 10.647], [4.668, 3.795, 13.869], [5.272, 6.348, 10.67], [3.784, 8.704, 11.746], [9.282, 0.311, 11.308], [8.363, 3.181, 11.659], [8.976, 8.72, 14.299], [2.338, 2.895, 5.957], [9.368, 1.885, 11.72], [3.88, 6.43, 9.822], [8.034, 3.719, 10.197], [3.351, 7.867, 7.553], [0.69, 3.065, 5.825], [9.98, 10.101, 7.329], [4.397, 5.188, 6.068], [5.207, 10.444, 9.799], [5.924, 9.173, 9.096], [5.426, 5.293, 11.9], [5.934, 4.643, 5.865], [2.359, 10.478, 5.802], [3.961, 5.355, 7.636], [3.424, 9.337, 5.38], [2.252, 0.192, 7.434], [2.692, 1.472, 5.207], [4.458, 0.77, 8.642], [8.807, 7.499, 6.527], [10.143, 7.243, 7.39], [4.354, 6.725, 5.453], [0.178, 7.933, 9.9], [7.936, 0.654, 14.69], [9.316, 5.779, 9.344], [9.003, 0.622, 8.11], [7.481, 0.161, 7.68], [2.269, 8.238, 11.433], [4.295, 5.343, 23.268], [5.445, 3.592, 23.693], [7.64, 5.385, 19.493], [5.314, 3.499, 17.274], [7.326, 8.691, 18.553], [7.334, 5.732, 16.206], [10.695, 3.602, 23.697], [3.271, 7.469, 15.813], [7.161, 3.544, 20.105], [1.818, 2.118, 18.0], [3.003, 3.6, 23.644], [4.213, 0.944, 18.976], [5.766, 5.343, 21.879], [2.041, 5.494, 17.602], [7.082, 7.195, 19.99], [5.765, 8.845, 21.876], [10.692, 10.601, 23.692], [5.254, 0.224, 17.368], [8.25, 10.599, 23.642], [8.292, 8.849, 21.685], [5.766, 1.846, 21.874], [2.619, 9.0, 17.962], [3.001, 10.597, 23.639], [1.789, 0.318, 20.047], [8.982, 5.519, 18.076], [3.045, 1.852, 21.684], [2.508, 0.535, 15.145], [3.043, 8.85, 21.68], [6.422, 5.053, 18.002], [5.442, 10.596, 23.689], [5.44, 7.094, 23.692], [1.817, 3.655, 20.117], [2.661, 5.4, 15.73], [1.631, 10.602, 22.166], [3.738, 2.035, 14.217], [8.294, 5.348, 21.687], [10.691, 7.098, 23.693], [4.298, 6.702, 19.524], [8.249, 7.102, 23.642], [6.149, 6.161, 14.475], [6.884, 3.596, 22.167], [7.837, 1.713, 19.567], [1.634, 3.602, 22.168], [5.254, 9.109, 18.671], [4.716, 1.846, 16.157], [8.295, 1.851, 21.686], [7.164, 10.456, 20.0], [8.252, 3.599, 23.644], [2.944, 5.274, 19.407], [4.293, 8.845, 23.265], [9.544, 8.848, 23.27], [8.012, 1.666, 16.425], [6.88, 7.095, 22.168], [9.547, 5.348, 23.271], [2.999, 7.1, 23.635], [4.298, 1.845, 23.268], [1.775, 7.086, 19.97], [1.192, 1.76, 16.215], [6.882, 10.597, 22.167], [0.515, 8.85, 21.88], [9.144, 1.571, 18.154], [6.517, 1.945, 18.019], [0.893, 8.13, 15.463], [4.061, 3.588, 18.933], [9.547, 1.851, 23.271], [3.627, 8.483, 19.605], [0.517, 1.854, 21.88], [3.044, 5.345, 21.682], [1.629, 7.099, 22.164], [4.474, 4.936, 16.256], [7.2, 3.546, 16.055], [0.515, 5.35, 21.878], [1.602, 4.918, 12.504], [2.805, 1.989, 19.552], [2.267, 3.296, 15.341], [0.801, 10.353, 16.746], [7.157, 10.262, 17.109], [4.438, 9.503, 15.903], [10.586, 6.577, 18.82], [9.574, 3.553, 14.194], [9.079, 4.397, 12.472], [10.186, 7.281, 14.355], [3.799, 8.946, 13.369], [9.864, 2.449, 15.824], [4.834, 8.004, 14.621], [3.857, 6.319, 13.782], [6.991, 7.474, 16.974], [8.146, 10.098, 12.251], [6.431, 8.945, 14.098], [4.047, 9.993, 10.841], [9.05, 6.043, 15.195], [2.307, 9.284, 16.142], [9.304, 8.624, 18.514], [10.677, 9.941, 19.113]]}, "run_times": ["melt and quench of 2 cells with the learned potential PET-MAD, 64 runs (166 atoms): 2,967 to 5,848 s each on 4 vCPUs (AMD EPYC, Intel Xeon).", "r²SCAN relaxation, 120 runs (166 atoms): 178 to 1,209 s each on 16 vCPUs (AMD EPYC, Intel Xeon).", "HSE06 single point, 3 runs (166 atoms): 631 to 930 s each on 16 vCPUs (AMD EPYC, Intel Xeon)."]}